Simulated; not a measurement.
{"formula": "CuCo3(PO4)4", "space_group": "Pm", "property": "relaxed structure and formation energy", "method": {"name": "r²SCAN+U (U = 2.3 eV on Co)", "program": "dft", "known_error": "On oxides and halides with a U in our tests, it missed measured formation enthalpies by 0.03 eV per atom and volumes by 1% on average. Its competing phases and elements may have used any of our builds. Put on one zero, their energies agreed within 0.13 meV per atom in nine of ten, but about one magnetic run in fifty ended in another state."}, "notes": ["DFT took every step of the relaxation. No distortion of lower symmetry was looked for, except any that an order of spins or orbitals brings, so the crystal may be unstable against one.", "The hull is built from a list of measured and predicted phases of these elements, in the same method. Most of those were relaxed by a learned potential and then loosely by DFT, which in a few left the potential's cell as it was.", "The energies of the metals with a U, and of O₂, F₂ and Cl₂, each have a shift that is fitted to measured formation enthalpies.", "A label such as Co1 counts that element's sites, in the structure's order.", "The formation energy is relative to fcc Cu, Co's fitted energy, black P (measured enthalpies usually start from red P or else from white P, which lies higher) and O₂'s fitted energy.", "r²SCAN binds monovalent Cu in oxides too weakly against divalent Cu and the metal, by about 0.1 eV for each Cu atom in our test against measurement. So it makes Cu₂O unstable against CuO and Cu, though the real one is stable.", "Its gap is called direct or indirect in the zone of the magnetic cell, which is twice as large as the crystal's primitive cell and folds its bands.", "In our tests on oxides, the gap in r²SCAN with a U missed measured ones by 0.5 eV on average, and was about as often too wide as too narrow.", "r²SCAN+U can choose the wrong magnetic order, or give one to a crystal that really has none."], "caution": "Some of these results are doubtful; see the notes after them.", "structure": {"cell": {"a": 4.776, "b": 5.814, "c": 9.816, "beta": 93.09}, "sites": [["Cu", "1a", -0.0167, 0, 0.0042], ["Co", "1a", 0.2908, 0, 0.5221], ["Co", "1b", 0.4162, 0.5, 0.0946], ["Co", "1b", 0.7743, 0.5, 0.5952], ["P", "1a", 0.4599, 0, 0.2068], ["P", "1a", 0.7765, 0, 0.7066], ["P", "1b", 0.248, 0.5, 0.4058], ["P", "1b", 0.9295, 0.5, 0.9047], ["O", "1a", 0.0871, 0, 0.6886], ["O", "1a", 0.1383, 0, 0.1758], ["O", "1a", 0.5058, 0, 0.3609], ["O", "1a", 0.7258, 0, 0.8598], ["O", "1b", 0.1841, 0.5, 0.2536], ["O", "1b", 0.5686, 0.5, 0.4299], ["O", "1b", 0.6202, 0.5, 0.9228], ["O", "1b", 1.001, 0.5, 0.7544], ["O", "2c", 0.0962, 0.3023, 0.9814], ["O", "2c", 0.1108, 0.2923, 0.478], ["O", "2c", 0.5901, 0.2135, 0.1414], ["O", "2c", 0.6122, 0.2024, 0.6336]], "relaxed_in": "r²SCAN+U (U = 2.3 eV on Co)", "before_relaxation": {"source": "a calculated one from the Alexandria database", "space_group": "Pm", "cell": {"a": 4.945, "b": 5.912, "c": 10.036, "beta": 94.23}, "sites": [["Cu", "1a", 0, 0, 0], ["Co", "1a", 0.2939, 0, 0.5162], ["Co", "1b", 0.4162, 0.5, 0.0989], ["Co", "1b", 0.736, 0.5, 0.6027], ["P", "1a", 0.4561, 0, 0.2074], ["P", "1a", 0.7968, 0, 0.7018], ["P", "1b", 0.2516, 0.5, 0.4047], ["P", "1b", 0.9176, 0.5, 0.911], ["O", "1a", 0.0966, 0, 0.6805], ["O", "1a", 0.1424, 0, 0.1743], ["O", "1a", 0.5048, 0, 0.36], ["O", "1a", 0.7511, 0, 0.8525], ["O", "1b", 0.1901, 0.5, 0.2536], ["O", "1b", 0.5662, 0.5, 0.4332], ["O", "1b", 0.6189, 0.5, 0.9333], ["O", "1b", 0.9665, 0.5, 0.7606], ["O", "2c", 0.0921, 0.3054, 0.9835], ["O", "2c", 0.1261, 0.2901, 0.473], ["O", "2c", 0.5816, 0.2132, 0.145], ["O", "2c", 0.6272, 0.1977, 0.63]]}}, "values": {"formation_energy_eV_per_atom": -1.825, "energy_above_hull_meV_per_atom": 82, "band_gap_eV": 0.45, "gap_is_direct": true, "least_direct_gap_eV": 0.45, "density_g_per_cm3": 3.78, "volume_Å3_per_atom": 11.34, "magnetic_order": "antiferromagnetic", "kind_of_order_is_decided_in_this_method": false, "net_moment_μB_per_formula_unit": 0.0, "dimensions_of_bonding": 3, "is_polar": true, "nearest_neighbours_Å": {"P–O": 1.5, "Cu–O": 1.8, "Co–O": 1.85}, "neighbours": {"Cu": "4 O (1 at 1.80, 1 at 1.83 and 2 at 1.86 Å) [CuO₄, with angles of 90, 95, 143 and 162°]", "Co1": "6 O (4 at 1.93 to 1.95 and 2 at 2.18 Å) [CoO₆ octahedron, uneven bonds, angles 65 to 122°]", "Co2": "6 O at 1.91 to 2.17 Å [CoO₆ octahedron, uneven bonds, angles 64 to 122°]", "Co3": "6 O (2 at 1.85, 2 at 1.94 and 2 at 2.36 Å)", "P1, P2, P3 and P4": "4 O at 1.50 to 1.57 Å", "O1, O3, O5, O6, O7, O8 and O11": "1 P at 1.50 to 1.54 Å and 1 Co at 1.85 to 1.99 Å (P–O–Co 128 to 140°)", "O2 and O4": "1 P at 1.54 to 1.55 Å and 1 Cu at 1.80 to 1.83 Å (P–O–Cu 122 to 129°)", "O9": "1 P at 1.57 Å, 1 Cu at 1.86 Å (P–O–Cu 128°) and 1 Co at 2.17 Å", "O10 and O12": "1 P at 1.56 to 1.57 Å and 2 Co (1 at 1.94 and 1 at 2.18 to 2.36 Å)"}, "shortest_distances_of_other_pairs_Å": {"Cu–Co": 3.65, "Co–Co": 3.76}, "lowest_mixture_of_other_formulas": [{"formula": "Co2P2O7", "space_group": "P2_1/c", "share_of_atoms": 0.458, "formation_energy_eV_per_atom": -2.133, "structure_is_from": "the Materials Project"}, {"formula": "CuCoP2O7", "space_group": "P2_1/c", "share_of_atoms": 0.458, "formation_energy_eV_per_atom": -2.027, "structure_is_by_analogy": true}, {"formula": "O2", "share_of_atoms": 0.083}], "energy_above_that_mixture_meV_per_atom": 82, "lower_form_from_a_second_start": {"space_group": "Pm", "cell": {"a": 4.824, "b": 5.85, "c": 9.726, "beta": 92.45}, "sites": [["Cu", "1a", -0.0043, 0, 0.0029], ["Co", "1a", 0.314, 0, 0.5326], ["Co", "1b", 0.4233, 0.5, 0.0948], ["Co", "1b", 0.8146, 0.5, 0.5749], ["P", "1a", 0.4584, 0, 0.2086], ["P", "1a", 0.7718, 0, 0.7052], ["P", "1b", 0.2392, 0.5, 0.4015], ["P", "1b", 0.9402, 0.5, 0.9025], ["O", "1a", 0.0817, 0, 0.6813], ["O", "1a", 0.1422, 0, 0.1762], ["O", "1a", 0.4929, 0, 0.3661], ["O", "1a", 0.7384, 0, 0.8616], ["O", "1b", 0.179, 0.5, 0.2478], ["O", "1b", 0.5548, 0.5, 0.4299], ["O", "1b", 0.6354, 0.5, 0.9261], ["O", "1b", 1.0001, 0.5, 0.7494], ["O", "2c", 0.1068, 0.3018, 0.9771], ["O", "2c", 0.0974, 0.2953, 0.4734], ["O", "2c", 0.5917, 0.213, 0.1461], ["O", "2c", 0.6122, 0.204, 0.6376]]}}, "notes_on_the_results": {"notes": ["Through its 4 O, Cu shares corners with 2 Co and 4 P. Through their 6 O, Co1 and Co3 each share an edge with 1 P, and corners with 4 Co (Co–O–Co 130 to 131°) and 4 P. Through its 6 O, Co2 shares an edge with 1 P, and corners with 2 Cu and 4 P. Through its 4 O, each P shares an edge with 0 to 1 Co, and corners with 0 to 2 Cu and 2 to 4 Co.", "Started from a learned potential's guess instead, DFT relaxes the crystal into another form, with space group Pm and 11.42 Å³ per atom, which is 12 meV per atom lower, and which the energy above the hull doesn't count. That form is antiferromagnetic, with moments of up to 3.01 μB within atomic spheres.", "Neighbours in that form: Cu has 4 O (1 at 1.80, 1 at 1.81 and 2 at 1.86 Å) [CuO₄, with angles of 91, 95, 142 and 160°]. Co1, Co2 and Co3 have 6 O at 1.85 to 2.20 Å [CoO₆ octahedron, uneven bonds, angles 64 to 122°]. P1, P2, P3 and P4 have 4 O at 1.50 to 1.57 Å. O1, O3, O5, O6, O7, O8 and O11 have 1 P at 1.50 to 1.54 Å and 1 Co at 1.85 to 1.97 Å (P–O–Co 129 to 146°). O2 and O4 have 1 P at 1.54 Å and 1 Cu at 1.80 to 1.81 Å (P–O–Cu 122 to 131°). O9 has 1 P at 1.57 Å, 1 Cu at 1.86 Å (P–O–Cu 128°) and 1 Co at 2.20 Å. O10 and O12 have 1 P at 1.55 to 1.56 Å and 2 Co at 2.09 to 2.10 Å. The shortest Cu–Co distance is 3.67 Å and Co–Co 3.80 Å.", "The other values and the later notes are of the crystal, and not of that form.", "No other structure of this formula was found to lie lower.", "In its magnetic order, a distortion shifts atoms by up to 0.01 Å, which is averaged out in the structure that is given.", "Occupations of the d shells' natural orbitals, out of 1 for each spin, with U = 2.3 eV on Co: Co1, majority 1.00 × 3, 0.99 × 2 and minority 0.99, 0.32, 0.27, 0.14, 0.13; Co2, majority 1.00 × 2, 0.99 × 3 and minority 1.00, 0.34, 0.26, 0.14, 0.13; Co3, majority 1.00 × 2, 0.99 × 2, 0.60 and minority 0.99 × 2, 0.26, 0.12, 0.08.", "The electrons with a U may settle in several states, and this is the lowest that a search found in this cell."]}, "run_times": {"relaxation_and_ground_state": ["The learned potential PET-OMat, first guess at the structure, which DFT may not use (24 atoms): 17 s on 4 vCPUs (AMD EPYC).", "r²SCAN+U single point, 9 runs (24 atoms): from 31 s (72 k-points, light settings) to 63 s (36 k-points, spin-polarised) on 4 vCPUs (AMD EPYC), summing to 7.2 min.", "r²SCAN+U single point, 65 runs (spin-polarised): from 17 s (24 atoms, 72 k-points, light settings) to 4.3 min (48 atoms, 96 k-points) on 16 vCPUs (AMD EPYC), summing to 53 min.", "r²SCAN+U search for the lowest filling of the orbitals, 3 runs (24 atoms, 12 k-points, spin-polarised, light settings): 2.6 to 6.2 min each on 4 vCPUs (AMD EPYC), summing to 14 min.", "r²SCAN+U search for the lowest filling of the orbitals, 2 runs (48 atoms, 8 k-points, spin-polarised, light settings): 35 to 76 s each on 16 vCPUs (AMD EPYC).", "r²SCAN+U relaxation, 9 runs: from 22 s (24 atoms, 168 k-points, 2 steps) to 3.5 min (48 atoms, 36 k-points, spin-polarised, 6 steps) on 16 vCPUs (AMD EPYC), summing to 11 min.", "r²SCAN+U single point (24 atoms, 36 k-points, spin-polarised): 3.8 min on 4 vCPUs (AMD EPYC).", "r²SCAN+U single point with band energies, 3 runs (48 atoms, 96 k-points, spin-polarised): from 2.9 min (bands at 15 k-points) to 10 min (bands at 180 k-points) on 16 vCPUs (AMD EPYC), summing to 17 min.", "Together these used 24 vCPU-hours."]}}